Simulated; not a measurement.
{"formula": "CoNi3Pt", "space_group": "P2_1/m", "property": "relaxed structure and formation energy", "method": {"name": "r²SCAN", "program": "dft", "known_error": "On magnetic metals in our tests, it missed measured formation enthalpies by 0.08 eV per atom and volumes by 2% on average. Its competing phases and elements may have used any of our builds. Put on one zero, their energies agreed within 0.13 meV per atom in nine of ten, but about one magnetic run in fifty ended in another state."}, "notes": ["A learned potential took the relaxation's first steps, and DFT finished it. No distortion of lower symmetry was looked for, except any that an order of spins or orbitals brings, so the crystal may be unstable against one.", "The values with spin–orbit coupling rest on a further run, with no atom moved and the spins started along c. All the others leave it out.", "The hull is built from a list of measured and predicted phases of these elements, in the same method. Most of those were relaxed by a learned potential and then loosely by DFT, which in a few left the potential's cell as it was.", "In our tests the cohesive energies of 22 transition metals missed by 0.4 eV per atom on average, and a compound carries its elements' errors in proportion.", "The states at the Fermi level are averaged over about 0.1 eV.", "A label such as Ni1 counts that element's sites, in the structure's order.", "The formation energy is relative to ferromagnetic fcc Co (lower in r²SCAN than its usual form), ferromagnetic fcc Ni and fcc Pt.", "Our list of phases has no other structure of this formula, so none was compared.", "r²SCAN puts the magnetic metals Cr, Fe and Co too low in energy beside many of their compounds, so one that has been made can seem unstable, most of all where that element is among its competing phases. In our tests, the formation energies of CoSb, Co₂P, Zr₂Co, HfCo₂, FeGe, FeSi and Cr₃Si lay about 0.1 to 0.2 eV per atom above measured ones, but those of Pt's alloys with Cr or Fe (CrPt₃, FePt, FePt₃ and Fe₃Pt) lay about as far below.", "r²SCAN can give a metal moments that are too large, or that the real one lacks, and can choose the wrong order."], "structure": {"cell": {"a": 4.431, "b": 4.157, "c": 6.676, "beta": 107.97}, "sites": [["Co", "2e", 0.1644, 0.25, 0.0146], ["Ni", "2e", 0.3749, 0.25, 0.3995], ["Ni", "2e", 0.5598, 0.25, 0.8159], ["Ni", "2e", 0.7519, 0.25, 0.1943], ["Pt", "2e", 0.9629, 0.25, 0.6153]], "relaxed_in": "r²SCAN", "before_relaxation": {"source": "a calculated one from the Alexandria database", "space_group": "P2_1/m", "cell": {"a": 4.435, "b": 4.191, "c": 6.828, "beta": 108.64}, "sites": [["Co", "2e", 0.1669, 0.25, 0.0073], ["Ni", "2e", 0.3729, 0.25, 0.3941], ["Ni", "2e", 0.5693, 0.25, 0.8124], ["Ni", "2e", 0.7548, 0.25, 0.1885], ["Pt", "2e", 0.9678, 0.25, 0.6124]]}}, "values": {"formation_energy_eV_per_atom": -0.015, "energy_above_hull_meV_per_atom": 68, "cohesive_energy_eV_per_atom": 4.89, "band_gap_eV": 0.0, "states_at_fermi_level_per_eV_per_atom": 1.2, "unenhanced_sommerfeld_coefficient_mJ_per_K2_per_mol_of_atoms": 2.84, "density_g_per_cm3": 12.21, "volume_Å3_per_atom": 11.7, "magnetic_order": "ferromagnetic", "kind_of_order_is_decided_in_this_method": true, "net_moment_μB_per_formula_unit": 4.69, "formation_energy_with_spin_orbit_eV_per_atom": -0.014, "band_gap_with_spin_orbit_eV": 0.0, "states_at_fermi_level_with_spin_orbit_per_eV_per_atom": 1.19, "dimensions_of_bonding": 3, "is_polar": false, "nearest_neighbours_Å": {"Ni–Ni": 2.4, "Co–Ni": 2.45, "Co–Pt": 2.54}, "neighbours": {"Co": "9 Ni at 2.45 to 2.60 Å, 2 Co at 2.51 Å and 1 Pt at 2.54 Å [anticuboctahedron]", "Ni1": "1 Co at 2.45 Å, 7 Ni at 2.47 to 2.68 Å and 4 Pt (2 at 2.55, 1 at 2.56 and 1 at 2.65 Å) [anticuboctahedron]", "Ni2": "6 Ni at 2.40 to 2.64 Å, 4 Co (3 at 2.50 and 1 at 2.60 Å) and 2 Pt at 2.54 and 2.57 Å [anticuboctahedron]", "Ni3": "5 Ni at 2.40 to 2.68 Å, 4 Co (1 at 2.48, 1 at 2.51 and 2 at 2.59 Å) and 3 Pt (2 at 2.56 and 1 at 2.67 Å) [anticuboctahedron]", "Pt": "1 Co at 2.54 Å, 9 Ni at 2.54 to 2.67 Å and 2 Pt at 2.67 Å [anticuboctahedron]"}, "lowest_mixture_of_other_formulas": [{"formula": "Ni3Pt", "space_group": "Pm-3m", "share_of_atoms": 0.444, "formation_energy_eV_per_atom": -0.09, "structure_is_from": "the Materials Project"}, {"formula": "Co2NiPt", "space_group": "Cmcm", "share_of_atoms": 0.356, "formation_energy_eV_per_atom": -0.117, "structure_is_from": "our own calculations"}, {"formula": "CoNi8", "space_group": "I4/mmm", "share_of_atoms": 0.2, "formation_energy_eV_per_atom": -0.007, "structure_is_from": "Alexandria"}], "energy_above_that_mixture_meV_per_atom": 68}, "run_times": {"relaxation_and_ground_state": ["The learned potential PET-OMat, first guess at the structure, which DFT may not use (10 atoms): 8 s on 4 vCPUs (Intel Xeon).", "r²SCAN single point, 2 runs (10 atoms): 16 s (72 k-points, spin-polarised) and 20 s (270 k-points, light settings) on 4 vCPUs (AMD EPYC).", "r²SCAN single point, 44 runs (spin-polarised): from 8 s (10 atoms, 270 k-points, light settings) to 96 s (20 atoms, 140 k-points, light settings) on 16 vCPUs, summing to 17 min.", "r²SCAN relaxation, 5 runs (spin-polarised): from 33 s (10 atoms, 756 k-points, 5 steps) to 69 s (20 atoms, 168 k-points, 11 steps) on 16 vCPUs (AMD EPYC), summing to 4.2 min.", "r²SCAN single point, 2 runs (10 atoms, 270 k-points, spin-polarised, light settings): 3.1 to 3.2 min each on 16 vCPUs (AMD EPYC).", "r²SCAN single point with band energies, 2 runs (10 atoms, 756 k-points, spin-polarised): 38 s (bands at 260 k-points) and 42 s (bands at 259 k-points) on 16 vCPUs (AMD EPYC).", "r²SCAN single point with density of states (10 atoms, 180 k-points, 1,440-point k-mesh for the density of states, spin-polarised): 28 s on 16 vCPUs (AMD EPYC).", "r²SCAN+SOC single point with density of states (10 atoms, 180 k-points, 1,440-point k-mesh for the density of states): 86 s on 16 vCPUs (AMD EPYC).", "Together these used 8.3 vCPU-hours."]}}